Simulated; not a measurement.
{"fragment": "BH3", "formula": "BH3", "covered_by": "(CH3)3CN*, 3 in the cell, or 1.7 a nm²", "face": "Mo(110)", "about": "Part of a network of reactions for the thermal atomic layer deposition of Mo on itself. The slab was cut from the crystal at rev-vdW-DF2's lattice (a = 3.149 Å), and is 6.7 Å thick, with its lowest 50% of atoms held. In rev-vdW-DF2's tests of this slab with Cl, CO and an adatom, a finer k-mesh than the energies' moved an energy of adsorption by up to 0.03 eV (1.5%), a wider cell (where the site was the same) by 0.02 eV (0.8%), and more held layers by 0.02 eV (0.9%), where the percentages are of those energies' mean size. ", "method": "Plane-wave PAW DFT in our DFT code. rev-vdW-DF2 made the structures and vibrations, from starts that learned potentials proposed, and r²SCAN+rVV10, optB88-vdW and RPBE are single points on those structures. optB88-vdW is close kin to rev-vdW-DF2, so their agreement shows little. RPBE has no dispersion, so it binds large fragments too weakly, to the slab and to each other. A star marks what is adsorbed. Energies are electronic, with no zero-point energy unless they say so. PET-MAD ran with D3 dispersion. The slab is Mo100, with its lowest 50 atoms held, in a cell of 1.75 nm² by 25 Å, with a dipole correction. Its k-mesh is 2×2 shifted for structures and 3×3 for energies, which are extrapolated from a Gaussian smearing of 0.2 eV. Each energy had a search for lower electronic states. rev-vdW-DF2's also tested for a magnet, and the other methods have spin only where it found one. In a bond or a structure the slab's atoms are marked (s) and the layer's (l), and z is from the slab's highest atom under the layer alone. Atoms count as bonded within 1.22 times the sum of their covalent radii plus 0.1 Å, and hollows of different stacking aren't told apart. Wavenumbers are with the slab held still, so by the reduced mass the stretch of a bond to one of its atoms is too low, by up to about half where that atom is much the lighter. The layer is held still too, so the stretch of a heavy atom's bond to one of its light atoms can be several times too low. The layer's copies are spectators, and whatever the equation names is added to them. Every structure has that same count, which stay whole on the slab but are arranged anew, and its energy is taken against the layer alone, as its own search arranged it, which needn't be the lowest way. What is added can squeeze the spectators into the rest of a small cell, which can cost more than on a wide face at this coverage. Only a metal atom that is added, bare or in a complex, may bond to spectators, and not if one of its ligands is their like. Any other bond to one counts as another species, and so as another step. Whether such a layer would form, or last at a process's temperature, isn't tested here.", "the_layer_alone_in_rev-vdW-DF2": {"copies_by_their_bonds": {"N to 3 Mo": 3}}, "known_errors": ["Against 9 binding energies of H, O and small molecules on Ru, Rh and Ir, derived from measurements, the mean absolute error was 0.33 eV (29% of the mean size) in rev-vdW-DF2, 0.49 (43%) in r²SCAN+rVV10, 0.33 (29%) in optB88-vdW and 0.29 (25%) in RPBE. In rev-vdW-DF2, all of them were too strong. RPBE's error is mostly that of NH₃ and two alkanes, which it binds too weakly or not at all. In rev-vdW-DF2, 7 differences between them of over 0.2 eV (0.61 on average) were 25% off, and 100% had the right sign. So rev-vdW-DF2 missed our pass mark (0.2 eV and 25%, with differences under 50% off and 85% right in sign). Trends between faces are barely tested. No measured case had a halogen, a precursor or a large ligand, or was on Mo or a compound.", "That check is of clean faces. Among spectators only two values were checked, water's binding among O on Ru and CO's barrier to burning among O on Rh (with 0.44 of a layer, against the measured 0.5), and the mean absolute error was 0.18 eV (20% of the mean size) in rev-vdW-DF2, 0.33 (37%) in r²SCAN+rVV10, 0.18 (21%) in optB88-vdW and 0.27 (30%) in RPBE. These are too few for a pass.", "A lower arrangement may exist. A fragment that is no step's reactant has seldom had such a start.", "Of 161 random states and tops on covered faces, a search twice as long from another seed found one lower by over 0.1 eV for 29 (18%), by 1.12 eV at most, and only a higher one for 25. It found one for 1 of the 2 that had none.", "In 14 random cases with no spin in the narrower cells, VASP's r²SCAN+rVV10 gave the saddles' heights over their two ends within 0.008 eV of this program's on average (1.0% of their mean size), and 0.04 eV at worst."], "search": "The learned potential PET-MAD relaxed 73 starts, and then 32 changes to the lowest. Another learned potential relaxed the lowest again. DFT relaxed 4 of the proposed structures.", "reaction": "BH3(g) → BH3*", "its_energy_eV": {"covered": {"rev-vdW-DF2": -3.02, "r²SCAN+rVV10": -3.24, "optB88-vdW": -2.86, "RPBE": -2.46, "range": "0.78 eV, 27% of their mean size (0.38 eV without RPBE)", "signs": "agree"}, "clean": {"rev-vdW-DF2": -2.97, "r²SCAN+rVV10": -3.18, "optB88-vdW": -2.81, "RPBE": -2.44}}, "rise_from_the_clean_face_eV": {"rev-vdW-DF2": -0.05, "r²SCAN+rVV10": -0.06, "optB88-vdW": -0.05, "RPBE": -0.02, "range": "0.04 eV, of values near zero (0.01 eV without RPBE)", "signs": "too near zero to tell"}, "in_rev-vdW-DF2": {"bonded": "B to 3 Mo; H to 1 Mo (×3)", "bonded_on_the_clean_face": "B to 3 Mo; H to 1 Mo (×3)", "bonds_to_the_slab_Å": {"B1–Mo(s)": [2.31, 2.31, 2.31], "H2–Mo(s)": [1.96], "H3–Mo(s)": [2.04], "H4–Mo(s)": [2.06]}, "own_bonds_Å": {"B1–H2": 1.29, "B1–H3": 1.27, "B1–H4": 1.27}, "bader_charge_e": -0.75, "bader_charges_e": {"B1": 0.85, "H2": -0.52, "H3": -0.54, "H4": -0.54}, "work_function_eV": {"the_layer_alone": 3.92, "with_it": 3.9}, "wavenumbers_cm-1": "311 364 458 499 675 705 938 1008 1206 1873 2031 2075", "to_the_nearest_spectators_Å": ["H2–H(l) 2.96", "H4–H(l) 3.73", "H4–H(l) 4.60"], "structure_Å": "B1 0.00 0.00 1.54; H2 -1.01 0.72 1.90; H3 -0.16 -1.19 1.97; H4 1.06 0.54 1.98; Mo(s) -0.39 -1.66 -0.01; Mo(s) -1.40 0.99 0.00; Mo(s) 1.43 0.92 -0.01; H(l) -2.60 3.03 2.85; H(l) 4.18 2.33 2.98; H(l) 5.30 -0.87 3.07"}, "notes": ["Some of the clean face's values are from a cell of another width."], "run_times": ["a search for a fragment's layers with the learned potential PET-MAD (226 atoms): 4,236 s on 16 vCPUs (AMD EPYC).", "anneals by molecular dynamics, and relaxations with a learned potential, and not DFT (142 atoms): 165 s on one shared H100.", "relaxations with a learned potential, and not DFT, 2 runs (142 to 146 atoms): 2 s each on one shared H100.", "rev-vdW-DF2 relaxation of a slab in our DFT code, 8 runs (142 to 146 atoms): 279 to 1,071 s each on 16 vCPUs (AMD EPYC, Intel Xeon).", "rev-vdW-DF2 single point on a slab in our DFT code, with a search for lower electronic states, 2 runs (142 atoms): 83 to 881 s each on 16 vCPUs (AMD EPYC).", "a search for a fragment's poses with the learned potential PET-MAD (104 atoms): 94 s on 16 vCPUs (AMD EPYC).", "a search for a fragment's poses among spectators with the learned potential PET-MAD (146 atoms): 712 s on 16 vCPUs (Intel Xeon).", "r²SCAN+rVV10 single point on a slab in our DFT code, with a search for lower electronic states, 2 runs (142 to 146 atoms): 296 to 635 s each on 16 vCPUs (AMD EPYC, Intel Xeon).", "optB88-vdW single point on a slab in our DFT code, with a search for lower electronic states, 2 runs (142 to 146 atoms): 107 to 433 s each on 16 vCPUs (AMD EPYC, Intel Xeon).", "RPBE single point on a slab in our DFT code, with a search for lower electronic states, 2 runs (142 to 146 atoms): 97 to 119 s each on 16 vCPUs (AMD EPYC).", "a run of our DFT code that needed more memory (146 atoms): 303 s on 16 vCPUs (AMD EPYC).", "rev-vdW-DF2 single point on a slab in our DFT code, with a search for lower electronic states (146 atoms): 292 s on 32 vCPUs (AMD EPYC).", "rev-vdW-DF2 force constants of an adsorbate by finite differences in our DFT code (146 atoms): 3,441 s on 16 vCPUs (Intel Xeon)."]}